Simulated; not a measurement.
{"formula": "Ag4PbCl6", "space_group": "Cm", "property": "electric field gradients and quadrupole couplings", "method": {"name": "r²SCAN+rVV10", "program": "dft", "known_error": "In our tests on 74 crystals, 83 quadrupole couplings of various elements lay typically 10% from the measured ones, and within 25% four times in five, though small ones can be far off."}, "notes": ["The gradients are for atoms at rest. Vzz is the tensor's principal value of largest size. A coupling is the size of eQVzz/h, for the isotope's tabulated quadrupole moment Q (Stone, IAEA, INDC(NDS)-0833, 2021). A site's number counts its element's sites in the structure's order.", "Spin–orbit coupling is left out, which can move the gradients at and beside Pb. In our tests it moved some heavy elements' by next to nothing, and Bi's in Bi₂Se₃ by over half.", "We haven't compared a gradient at Pb with measurement, so the known error doesn't cover it.", "The remaining notes are on the crystal's structure and ground state.", "r²SCAN+rVV10 puts Cu's and Ag's filled d levels too high, so such a compound's gap is typically 1 to 2 eV too narrow, and can close.", "With spin–orbit coupling a gap in r²SCAN+rVV10 is usually too narrow, so it needn't be nearer the real one than the gap without."], "caution": "The crystal's structure or ground state is in some doubt; see the notes after the results.", "structure": {"cell": {"a": 7.069, "b": 7.056, "c": 10.843, "beta": 109.41}, "sites": [["Ag", "2a", 0, 0, 0], ["Ag", "2a", 0.4462, 0, 0.9728], ["Ag", "4b", 0.3041, 0.2202, 0.6604], ["Pb", "2a", 0.6474, 0, 0.3111], ["Cl", "2a", 0.6057, 0, 0.7975], ["Cl", "2a", 1.068, 0, 0.7743], ["Cl", "4b", -0.0153, 0.2547, 0.4609], ["Cl", "4b", 0.3283, 0.2482, 0.117]], "relaxed_in": "r²SCAN+rVV10", "starting_structure": "a calculated one from the Alexandria database"}, "values": {"sites": {"Ag1": {"Vzz_1e21_V_per_m2": -4.22, "asymmetry": 0.08}, "Ag2": {"Vzz_1e21_V_per_m2": -8.63, "asymmetry": 0.31}, "Ag3": {"Vzz_1e21_V_per_m2": -6.59, "asymmetry": 0.44}, "Pb": {"Vzz_1e21_V_per_m2": 3.48, "asymmetry": 0.4}, "Cl1": {"Vzz_1e21_V_per_m2": -5.75, "asymmetry": 0.41, "Vzz_axis": "along b", "isotope": "35Cl", "quadrupole_coupling_size_MHz": 11.4, "highest_NQR_line_MHz": 5.84}, "Cl2": {"Vzz_1e21_V_per_m2": -3.4, "asymmetry": 0.1, "Vzz_axis": "along b", "isotope": "35Cl", "quadrupole_coupling_size_MHz": 6.72, "highest_NQR_line_MHz": 3.37}, "Cl3": {"Vzz_1e21_V_per_m2": -8.63, "asymmetry": 0.18, "Vzz_axis": "at 75° to its shortest bond (to Ag)", "isotope": "35Cl", "quadrupole_coupling_size_MHz": 17.0, "highest_NQR_line_MHz": 8.57}, "Cl4": {"Vzz_1e21_V_per_m2": 3.14, "asymmetry": 0.47, "Vzz_axis": "at 14° to its shortest bond (to Ag)", "isotope": "35Cl", "quadrupole_coupling_size_MHz": 6.21, "highest_NQR_line_MHz": 3.22}}}, "ground_state": {"method": "r²SCAN+rVV10", "program": "dft", "energy_above_hull_meV_per_atom": 67, "magnetic_order": "none"}, "notes_on_the_results": {"notes": ["By Löwdin's projections, Cl1's p orbital along the axis of Vzz holds 1.91 electrons, and the two across it 1.84 each on average; Cl2's p orbital along the axis of Vzz holds 1.89 electrons, and the two across it 1.85 each on average; Cl3's p orbital along the axis of Vzz holds 1.93 electrons, and the two across it 1.79 each on average. These counts move charge from anions to cations, so they compare only between sites with like neighbours, and to about 0.03 electron. In our tests an imbalance of under 0.2 electron followed the gradient poorly.", "The remaining notes are on the crystal's structure and ground state.", "The crystal's relaxation moved far from the starting structure."]}, "run_times": {"this_property": ["r²SCAN+rVV10 single point with electric field gradients (11 atoms, 144 k-points): 25 s on 16 vCPUs (Intel Xeon).", "r²SCAN+rVV10 single point (11 atoms, 144 k-points): 19 s on 16 vCPUs (Intel Xeon).", "Together these used 12 vCPU-minutes."]}}